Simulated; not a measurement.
{"step": "SiClF3* → SiClF2* + F*", "face": "TaSi₂(10-12)", "about": "Part of a network of reactions for the thermal atomic layer deposition of TaSi2 on itself. The slab was cut from the crystal at rev-vdW-DF2's lattice (a = 4.800, c = 6.586 Å), and is 7.6 Å thick, with its lowest 52% of atoms held and Si outermost. In rev-vdW-DF2 it had the lowest surface energy of 24 endings of 6 low-index faces that aren't polar, each in its smallest cell, at chemical potentials midway between those of the film's equilibria with its two neighbouring solids. In rev-vdW-DF2's tests of this slab with Cl, CO and an adatom, a finer k-mesh than the energies' moved an energy of adsorption by up to 0.009 eV (0.6%), a wider cell (where the site was the same) by 0.01 eV (0.7%), and more held layers by 0.06 eV (3.8%), where the percentages are of those energies' mean size.", "method": "Plane-wave PAW DFT in our DFT code. rev-vdW-DF2 made the structures and vibrations, from starts that learned potentials proposed, and r²SCAN+rVV10, optB88-vdW and RPBE are single points on those structures. optB88-vdW is close kin to rev-vdW-DF2, so their agreement shows little, and RPBE has no dispersion, so it binds large fragments too weakly. A star marks what is adsorbed. Each fragment is alone in its cell on a clean face, where a film that grows is crowded and rough. Energies are electronic, with no zero-point energy unless they say so. The slab is Ta27Si60, with its lowest 45 atoms held, in a cell of 1.53 nm² by 25 Å, with a dipole correction. Its k-mesh is 2×2 shifted for structures and 3×3 shifted for energies, which are extrapolated from a Gaussian smearing of 0.2 eV. Each energy had a search for lower electronic states. rev-vdW-DF2's also tested for a magnet, and the other methods have spin only where it found one. Wavenumbers are with the slab held still, so by the reduced mass the stretch of a bond to one of its atoms is too low, by up to about half where that atom is much the lighter. Reactants and products are each at their lowest found, and apart, from runs that aren't among those timed here. For a metal complex that any cycle doses, a whole silane, H2, O2, O3 and N2O, that is only among the forms in which it lands from the gas. Free molecules and solids were relaxed in rev-vdW-DF2 too, in cells and meshes of their own, and each method has one cutoff for them and the slab. Atoms count as bonded within 1.22 times the sum of their covalent radii plus 0.1 Å, and hollows of different stacking aren't told apart.", "search": "The learned potential PET-MAD began 18 scans and 40 guesses with the bonds half made, and refined the lowest, which it also tried at 24 other places. Another learned potential climbed from 32 copies of the lowest tops. DFT tried 3 of the lowest paths, and a lower one may exist. Moves between sites and conformers are taken to be faster than the step. One calculator jumped between all these structures, which is the likely cause of any warning on its trajectory's energy.", "known_errors": ["Against 15 barriers of small molecules on Ru, Rh, Ir and NiAl, derived from measurements (three are those of functionals that match molecular beams, one of them RPBE), the mean absolute error was 0.41 eV (46% of the mean size) in rev-vdW-DF2, 0.50 (55%) in r²SCAN+rVV10, 0.35 (39%) in optB88-vdW and 0.16 (18%) in RPBE. On average rev-vdW-DF2 put the 7 from the gas 0.56 eV (77%) too low, the 5 splittings on the surface 0.29 eV (31%) too low and the 3 recombinations 0.28 eV (22%) too high. In rev-vdW-DF2, 29 differences between them of over 0.2 eV (0.87 on average) were 58% off, and 86% had the right sign. So rev-vdW-DF2 missed our pass mark (0.2 eV and 25%, with differences under 50% off and 85% right in sign). RPBE met it. Trends between faces are barely tested. No measured case had a halogen, a precursor or a large ligand, or was on Mo or a silicide.", "A random 162 steps were searched again on PET-MAD alone, about three times as hard and from another seed. In rev-vdW-DF2 its top was over 0.1 eV lower (about 14% of a typical barrier) in 24, and that much higher in 11. Only 10 of the lower ones were converged saddles that lead to the products, and those were at most 0.5 eV lower.", "As a test of the program alone, VASP made r²SCAN+rVV10 single points on the same structures for 1099 steps of smaller fragments without spin. Its barriers differed from our DFT code's by a mean 0.004 eV (0.6% of their mean size), and by at most 0.03."], "outcome": "The top is a saddle that was converged on DFT's forces, with a negative curvature along its mode. DFT relaxations from its two sides gave the structures before and after it. Those could stop at 0.05 eV/Å, so either may be a shelf and no true minimum. The saddle's mode hardly changes the reacting Si–F distance, so it's mainly another motion, such as a turn, a slide or an approach to the slab.", "top_above_the_reactants_eV": {"rev-vdW-DF2": 0.62, "r²SCAN+rVV10": 0.66, "optB88-vdW": 0.61, "RPBE": 1.01, "range": "0.40 eV, 55% of their mean size (0.05 eV without RPBE)"}, "top_above_the_free_molecule_eV": {"rev-vdW-DF2": 0.35, "r²SCAN+rVV10": 0.35, "optB88-vdW": 0.25, "RPBE": 1.13, "range": "0.88 eV, 169% of their mean size (0.10 eV without RPBE)", "signs": "agree"}, "reaction_energy_eV": {"rev-vdW-DF2": -0.33, "r²SCAN+rVV10": -0.23, "optB88-vdW": -0.3, "RPBE": -0.1, "range": "0.23 eV, 96% of their mean size (0.10 eV without RPBE)", "signs": "agree"}, "rates": {"about": "By transition-state theory, at kT/h over the highest in free energy of the top and the two sides, with no tunnelling, diffusion or count of equivalent paths. Where two fragments meet, a constant is per site, and is to be multiplied by both coverages. The adsorbate's atoms vibrate harmonically on a rigid slab, with imaginary modes and those under 50 cm⁻¹ raised to that, which understates the entropy of what is loosely bound.", "°C": [200, 300, 400], "forward": {"rev-vdW-DF2_zero_point_change_to_the_top_eV": -0.04, "rev-vdW-DF2_prefactor_over_the_top_at_300_°C_per_s": "4.3e+11", "log10_rate_constant_per_s": {"rev-vdW-DF2": [5.4, 6.5, 7.3], "r²SCAN+rVV10": [5.0, 6.2, 7.0], "optB88-vdW": [5.5, 6.6, 7.3], "RPBE": [1.2, 3.1, 4.4], "range": [4.3, 3.5, 2.9], "range_without_RPBE": [0.5, 0.4, 0.3]}}, "backward": {"rev-vdW-DF2_zero_point_change_to_the_top_eV": 0.0, "rev-vdW-DF2_prefactor_over_the_top_at_300_°C_per_s": "1.4e+12", "log10_rate_constant_per_s": {"rev-vdW-DF2": [1.9, 3.7, 4.9], "r²SCAN+rVV10": [2.6, 4.3, 5.5], "optB88-vdW": [2.4, 4.1, 5.3], "RPBE": [0.3, 2.4, 3.8], "range": [2.3, 1.9, 1.7], "range_without_RPBE": [0.7, 0.6, 0.6]}}, "from_the_gas": {"about": "Of an ideal gas that is trapped at every collision, and then either leaves or takes this step, on 15 sites a nm².", "collisions_per_site_and_s_at_10_Pa": [7400.0, 6700.0, 6200.0], "log10_chance_per_collision": {"rev-vdW-DF2": [-7.9, -7.1, -6.5], "r²SCAN+rVV10": [-7.9, -7.1, -6.5], "optB88-vdW": [-6.9, -6.2, -5.8], "RPBE": [-16.2, -14.0, -12.3], "range": [9.3, 7.8, 6.5], "range_without_RPBE": [1.0, 0.9, 0.7]}}}, "in_rev-vdW-DF2": {"apart": {"SiClF3*": "no bond to the slab", "F*": "F to 1 Si", "SiClF2*": "Si to 1 Ta"}, "along_the_path": {"before": {"eV_against_the_top_on_the_structures_mesh": -0.59, "parting_Si2–F3_Å": 1.58, "bonded": "no bond to the slab"}, "top": {"eV_against_the_top_on_the_structures_mesh": 0.0, "parting_Si2–F3_Å": 1.74, "bonded": "Si to 1 Si; F to 1 Ta"}, "after": {"eV_against_the_top_on_the_structures_mesh": -0.47, "parting_Si2–F3_Å": 2.83, "bonded": "Si to 1 Si; F to 1 Ta"}}, "at_the_top": {"bonds_to_the_slab_Å": {"Si2–Si(s)": [2.58], "F3–Ta(s)": [2.32]}, "own_bonds_Å": {"F1–Si2": 1.63, "Si2–F3": 1.74, "Si2–F4": 1.61, "Si2–Cl5": 2.08}, "bader_charge_e": -0.47, "bader_charges_e": {"F1": -0.86, "Si2": 2.84, "F3": -0.88, "F4": -0.84, "Cl5": -0.74}, "work_function_eV": {"clean": 4.94, "with_it": 5.55}, "d_band_centre_of_the_bonded_atoms_when_clean_eV": 0.61, "largest_move_of_a_slab_atom_Å": 0.15, "wavenumbers_cm-1": "47i 38 50 70 95 134 154 191 291 327 410 458 548 796 813", "structure_Å": "F1 0.00 0.00 2.30; Si2 -1.56 -0.38 2.02; F3 -2.35 -1.61 1.09; F4 -1.72 -1.31 3.33; Cl5 -2.89 1.14 2.53; Si(s) -1.04 0.58 -0.32; Ta(s) -1.92 -2.00 -1.16"}}, "notes": ["SiClF3* is taken as it lands from the gas, with no full bond from its Si to the slab. A form with one may be much lower, and may be the one in which it lands on another face.", "In RPBE the reactant lies above the free molecule at this structure, so that method's rates here mean little."], "run_times": ["a search for a fragment's poses with the learned potential PET-MAD (92 atoms): 559 s on 16 vCPUs (AMD EPYC).", "a search for a step's saddles with the learned potential PET-MAD (92 atoms): 2,106 s on 16 vCPUs (AMD EPYC).", "rev-vdW-DF2 search for a saddle and its ends in our DFT code, with the learned potential PET-MAD choosing the steps, 2 runs (92 atoms): 705 to 1,836 s each on 16 vCPUs (AMD EPYC).", "rev-vdW-DF2 relaxation of a slab in our DFT code (87 atoms): 36 s on 16 vCPUs (AMD EPYC).", "rev-vdW-DF2 single point on a slab in our DFT code, with a search for lower electronic states, 3 runs (87 to 92 atoms): 24 to 419 s each on 16 vCPUs (AMD EPYC).", "r²SCAN+rVV10 single point on a slab in our DFT code, with a search for lower electronic states, 2 runs (87 to 92 atoms): 135 to 274 s each on 16 vCPUs (AMD EPYC).", "optB88-vdW single point on a slab in our DFT code, with a search for lower electronic states, 2 runs (87 to 92 atoms): 43 to 105 s each on 16 vCPUs (AMD EPYC).", "RPBE single point on a slab in our DFT code, with a search for lower electronic states, 2 runs (87 to 92 atoms): 48 to 59 s each on 16 vCPUs (AMD EPYC).", "searches for saddles and their ends with a learned potential, and not DFT (92 atoms): 26 s on one shared H100.", "rev-vdW-DF2 force constants of an adsorbate by finite differences in our DFT code (92 atoms): 994 s on 16 vCPUs (AMD EPYC)."]}